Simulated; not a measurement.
{"material": "monolayer WSSe (S side down) on RuAl(110)", "family": "contacts to monolayer semiconductors", "design": {"channel": "S-down-WSSe", "contact": "RuAl", "face": null}, "system": "monolayer WSSe (S side down) on RuAl(110)", "channel": "WSSe (S side down)", "contact": "RuAl", "contact_structure": "B2", "contact_face": "(110)", "method": "One unstrained sheet on a slab of the contact, relaxed in r²SCAN+rVV10 by our DFT code, with 0.1 eV of Gaussian smearing, from a structure that the learned potential PET-MAD had chosen and relaxed. The free sheet's HSE06 band edges, with spin–orbit shifts from r²SCAN in VASP, are placed by the electrostatic potential at the sheet's innermost atoms. The values are the cells' weighted mean.", "check_against_measurements": {"summary": "Against published spectra of 18 monolayers on clean conductors (such as those of Bruix et al.), hole barriers were 0.20 eV off (root mean square, and 0.64 at worst), and the change from one channel to another 0.13 eV off, while three monolayer transistors' electron barriers (Xing et al. and Liu et al.) were 0.16 to 0.63 eV under the calculated ones. The change from one contact to another is much less sure: in those spectra it was 0.23 eV off, no better than predicting no change (0.20), and in devices, mostly of thicker flakes that were calculated as one sheet, it was 0.34 eV off against 0.42, a gain that rests on one laboratory's series, with only 5 of 14 large calculated changes measured at half their size or more. One more measured contact gave no result, as its relaxation didn't settle. A later comparison, with one spectrum each of MoSSe, WSSe, PtTe₂, phosphorene, arsenene and PbI₂ (such as that of Sakano et al.), was worse: their hole barriers were 0.38 eV off (0.73 for phosphorene), and a change of channel 0.41 eV, against 0.73 for predicting none. Beyond those, only the dichalcogenides of Mo and W, PtSe₂, InSe and GaSe were compared. The other properties, the metallic compounds and most of the other contacts weren't.", "properties": {"electron barrier": {"bar": "missed, with an error of 0.23 eV in a change of contact in spectra, against 0.20 for predicting no change, though it met the bar in devices and, over all the spectra, for a change of channel", "least_change_taken_as_resolved": "0.45 eV"}, "hole barrier": {"bar": "missed, with an error of 0.23 eV in a change of contact in spectra, against 0.20 for predicting no change, though it met the bar in devices and, over all the spectra, for a change of channel", "least_change_taken_as_resolved": "0.45 eV"}}, "failed": {"a barrier's change between two contacts, against spectra": "an error in a change of 0.23 eV, against a bar of 0.40 and 0.20 for predicting no change, though it beat that against devices"}}, "limits": "This is an ideal, clean and static contact to an undoped sheet, unlike a metal that is evaporated straight onto one. The free sheet's edges are moved rigidly, which leaves out the contact's screening of the gap and the mixing of their states. Barriers read from transistors can be far lower. Only pure Fe, Co and Ni have spin, and no charge density wave is looked for, though a contact's free top layer can relax into one. The sheet can shift one thin slab's work function by up to about 0.3 eV.", "notes": ["its edges are moved with the potential at its middle, so once carriers enter a band that lies on one side, the barriers can be off by about 0.3 eV"], "caution": "Some of these results are doubtful; see the notes after them.", "definitions": "The electron barrier is the sheet's conduction edge less the Fermi level, and the hole barrier the Fermi level less its valence edge. The spacing is between the two facing planes of atoms. The work of separation parts the two without letting either relax.", "free_sheet": {"structure": "Janus 2H", "lattice_A": [3.233, 3.233], "ionisation_energy_eV": 5.964, "electron_affinity_eV": 4.034}, "values": {"electron_barrier_eV": 0.69, "hole_barrier_eV": 1.24, "work_function_of_slab_underside_eV": 4.837, "vacuum_level_change_on_adding_sheet_eV": -0.852, "rigid_work_of_separation_J_per_m2": 1.319, "spacing_between_outer_planes_A": 2.369}, "cells": [{"contact_thickness": "5 planes", "contact_strains": [0.0293, -0.0347], "area_A2": 99.57, "weight": 0.5, "values": {"electron_barrier_eV": 0.705, "hole_barrier_eV": 1.225, "work_function_of_slab_underside_eV": 4.841, "vacuum_level_change_on_adding_sheet_eV": -0.842, "rigid_work_of_separation_J_per_m2": 1.332, "spacing_between_outer_planes_A": 2.367}, "largest_force_eV_per_A": 0.013, "structure_from_learned_potential": {"cell_A": [[-1.616, 8.4, 0.0], [-11.315, -2.8, 0.0], [0.0, 0.0, 28.115]], "symbols": ["W", "S", "Se", "W", "S", "Se", "W", "S", "Se", "W", "S", "Se", "W", "S", "Se", "W", "S", "Se", "W", "S", "Se", "W", "S", "Se", "W", "S", "Se", "W", "S", "Se", "W", "S", "Se", "Ru", "Ru", "Ru", "Ru", "Ru", "Ru", "Ru", "Ru", "Al", "Al", "Al", "Al", "Al", "Al", "Al", "Al", "Ru", "Ru", "Ru", "Ru", "Ru", "Ru", "Ru", "Ru", "Al", "Al", "Al", "Al", "Al", "Al", "Al", "Al", "Ru", "Ru", "Ru", "Ru", "Ru", "Ru", "Ru", "Ru", "Al", "Al", "Al", "Al", "Al", "Al", "Al", "Al", "Ru", "Ru", "Ru", "Ru", "Ru", "Ru", "Ru", "Ru", "Al", "Al", "Al", "Al", "Al", "Al", "Al", "Al", "Ru", "Ru", "Ru", "Ru", "Ru", "Ru", "Ru", "Ru", "Al", "Al", "Al", "Al", "Al", "Al", "Al", "Al"], "positions_A": [[-10.95, 7.289, 19.342], [-10.929, 9.238, 17.818], [-10.882, 9.126, 21.093], [-12.51, 10.071, 19.434], [-12.516, 11.923, 17.925], [-12.488, 11.958, 21.115], [-7.711, 7.236, 19.33], [-7.681, 9.142, 17.826], [-7.668, 9.101, 21.041], [-9.288, 10.073, 19.377], [-9.206, 11.902, 17.783], [-9.247, 11.94, 21.055], [-10.882, 12.869, 19.366], [-11.007, 14.721, 17.772], [-10.933, 14.742, 21.034], [-4.467, 7.238, 19.368], [-4.43, 9.072, 17.807], [-4.44, 9.114, 21.053], [-6.037, 10.046, 19.351], [-5.943, 11.919, 17.788], [-6.053, 11.896, 21.064], [-7.637, 12.858, 19.334], [-7.718, 14.726, 17.764], [-7.705, 14.71, 21.042], [-1.213, 7.262, 19.429], [-1.258, 9.066, 17.793], [-1.217, 9.158, 21.072], [-2.822, 10.069, 19.354], [-2.768, 11.994, 17.808], [-2.809, 11.904, 21.113], [-4.406, 12.837, 19.415], [-4.421, 14.695, 17.92], [-4.465, 14.722, 21.11], [-0.894, 4.109, 15.539], [0.086, 0.111, 15.535], [-3.77, 3.488, 15.54], [-2.764, -0.578, 15.567], [-6.6, 2.776, 15.544], [-5.515, -1.385, 15.592], [-9.351, 1.973, 15.537], [-8.348, -2.08, 15.528], [-11.121, 3.854, 15.388], [-10.298, -0.37, 15.339], [-2.611, 5.946, 15.385], [-1.831, 1.784, 15.34], [-5.445, 5.235, 15.313], [-4.653, 1.094, 15.316], [-8.29, 4.561, 15.32], [-7.471, 0.31, 15.313], [-1.212, 6.3, 13.32], [-0.404, 2.1, 13.32], [-4.041, 5.6, 13.32], [-3.233, 1.4, 13.32], [-6.87, 4.9, 13.32], [-6.062, 0.7, 13.32], [-9.699, 4.2, 13.32], [-8.891, 0.0, 13.32], [-9.901, -2.45, 13.363], [-10.709, 1.75, 13.363], [-1.414, -0.35, 13.363], [-2.223, 3.85, 13.363], [-4.243, -1.05, 13.363], [-5.052, 3.15, 13.363], [-7.072, -1.75, 13.363], [-7.88, 2.45, 13.363], [0.0, 0.0, 11.219], [-0.808, 4.2, 11.219], [-2.829, -0.7, 11.219], [-3.637, 3.5, 11.219], [-5.658, -1.4, 11.219], [-6.466, 2.8, 11.219], [-8.487, -2.1, 11.219], [-9.295, 2.1, 11.219], [-10.305, -0.35, 11.208], [-11.113, 3.85, 11.208], [-1.819, 1.75, 11.208], [-2.627, 5.95, 11.208], [-4.647, 1.05, 11.208], [-5.456, 5.25, 11.208], [-7.476, 0.35, 11.208], [-8.284, 4.55, 11.208], [-0.404, 2.1, 9.105], [-1.212, 6.3, 9.105], [-3.233, 1.4, 9.105], [-4.041, 5.6, 9.105], [-6.062, 0.7, 9.105], [-6.87, 4.9, 9.105], [-8.891, 0.0, 9.105], [-9.699, 4.2, 9.105], [-10.709, 1.75, 9.096], [-9.901, -2.45, 9.096], [-2.223, 3.85, 9.096], [-1.414, -0.35, 9.096], [-5.052, 3.15, 9.096], [-4.243, -1.05, 9.096], [-7.88, 2.45, 9.096], [-7.072, -1.75, 9.096], [-0.808, 4.2, 7.0], [0.0, 0.0, 7.0], [-3.637, 3.5, 7.0], [-2.829, -0.7, 7.0], [-6.466, 2.8, 7.0], [-5.658, -1.4, 7.0], [-9.295, 2.1, 7.0], [-8.487, -2.1, 7.0], [-11.113, 3.85, 7.002], [-10.305, -0.35, 7.002], [-2.627, 5.95, 7.002], [-1.819, 1.75, 7.002], [-5.456, 5.25, 7.002], [-4.647, 1.05, 7.002], [-8.284, 4.55, 7.002], [-7.476, 0.35, 7.002]]}, "structure_after_dft": {"cell_A": [[-1.616, 8.4, 0.0], [-11.315, -2.8, 0.0], [0.0, 0.0, 28.115]], "symbols": ["W", "S", "Se", "W", "S", "Se", "W", "S", "Se", "W", "S", "Se", "W", "S", "Se", "W", "S", "Se", "W", "S", "Se", "W", "S", "Se", "W", "S", "Se", "W", "S", "Se", "W", "S", "Se", "Ru", "Ru", "Ru", "Ru", "Ru", "Ru", "Ru", "Ru", "Al", "Al", "Al", "Al", "Al", "Al", "Al", "Al", "Ru", "Ru", "Ru", "Ru", "Ru", "Ru", "Ru", "Ru", "Al", "Al", "Al", "Al", "Al", "Al", "Al", "Al", "Ru", "Ru", "Ru", "Ru", "Ru", "Ru", "Ru", "Ru", "Al", "Al", "Al", "Al", "Al", "Al", "Al", "Al", "Ru", "Ru", "Ru", "Ru", "Ru", "Ru", "Ru", "Ru", "Al", "Al", "Al", "Al", "Al", "Al", "Al", "Al", "Ru", "Ru", "Ru", "Ru", "Ru", "Ru", "Ru", "Ru", "Al", "Al", "Al", "Al", "Al", "Al", "Al", "Al"], "positions_A": [[-10.955, 7.316, 19.301], [-10.921, 9.29, 17.788], [-10.861, 9.135, 21.077], [-12.49, 10.097, 19.433], [-12.512, 11.935, 17.912], [-12.465, 11.98, 21.108], [-7.704, 7.256, 19.292], [-7.675, 9.163, 17.811], [-7.641, 9.102, 21.029], [-9.264, 10.078, 19.37], [-9.17, 11.886, 17.733], [-9.231, 11.953, 21.026], [-10.866, 12.868, 19.335], [-11.019, 14.734, 17.744], [-10.935, 14.758, 20.986], [-4.443, 7.23, 19.349], [-4.426, 9.041, 17.773], [-4.421, 9.111, 21.023], [-6.022, 10.043, 19.33], [-5.904, 11.92, 17.774], [-6.048, 11.904, 21.037], [-7.623, 12.863, 19.301], [-7.715, 14.738, 17.732], [-7.704, 14.719, 21.007], [-1.198, 7.264, 19.42], [-1.272, 9.066, 17.765], [-1.21, 9.174, 21.036], [-2.819, 10.076, 19.317], [-2.748, 12.024, 17.802], [-2.791, 11.907, 21.096], [-4.382, 12.855, 19.414], [-4.387, 14.683, 17.909], [-4.447, 14.731, 21.11], [-0.894, 4.128, 15.544], [0.095, 0.089, 15.531], [-3.766, 3.486, 15.539], [-2.768, -0.529, 15.582], [-6.6, 2.778, 15.537], [-5.493, -1.406, 15.585], [-9.331, 1.954, 15.523], [-8.351, -2.091, 15.527], [-11.107, 3.805, 15.367], [-10.308, -0.373, 15.309], [-2.627, 5.972, 15.364], [-1.816, 1.801, 15.307], [-5.45, 5.211, 15.275], [-4.659, 1.1, 15.285], [-8.296, 4.545, 15.289], [-7.469, 0.293, 15.284], [-1.212, 6.3, 13.301], [-0.404, 2.1, 13.301], [-4.041, 5.6, 13.301], [-3.233, 1.4, 13.301], [-6.87, 4.9, 13.301], [-6.062, 0.7, 13.301], [-9.699, 4.2, 13.301], [-8.891, 0.0, 13.301], [-9.901, -2.45, 13.368], [-10.709, 1.75, 13.368], [-1.414, -0.35, 13.368], [-2.223, 3.85, 13.368], [-4.243, -1.05, 13.368], [-5.052, 3.15, 13.368], [-7.072, -1.75, 13.368], [-7.88, 2.45, 13.368], [0.0, 0.0, 11.238], [-0.808, 4.2, 11.238], [-2.829, -0.7, 11.238], [-3.637, 3.5, 11.238], [-5.658, -1.4, 11.238], [-6.466, 2.8, 11.238], [-8.487, -2.1, 11.238], [-9.295, 2.1, 11.238], [-10.305, -0.35, 11.203], [-11.113, 3.85, 11.203], [-1.819, 1.75, 11.203], [-2.627, 5.95, 11.203], [-4.647, 1.05, 11.203], [-5.456, 5.25, 11.203], [-7.476, 0.35, 11.203], [-8.284, 4.55, 11.203], [-0.404, 2.1, 9.113], [-1.212, 6.3, 9.113], [-3.233, 1.4, 9.113], [-4.041, 5.6, 9.113], [-6.062, 0.7, 9.113], [-6.87, 4.9, 9.113], [-8.891, 0.0, 9.113], [-9.699, 4.2, 9.113], [-10.709, 1.75, 9.136], [-9.901, -2.45, 9.136], [-2.223, 3.85, 9.136], [-1.414, -0.35, 9.136], [-5.052, 3.15, 9.136], [-4.243, -1.05, 9.136], [-7.88, 2.45, 9.136], [-7.072, -1.75, 9.136], [-0.808, 4.2, 7.022], [0.0, 0.0, 7.022], [-3.637, 3.5, 7.022], [-2.829, -0.7, 7.022], [-6.466, 2.8, 7.022], [-5.658, -1.4, 7.022], [-9.295, 2.1, 7.022], [-8.487, -2.1, 7.022], [-11.113, 3.85, 7.017], [-10.305, -0.35, 7.017], [-2.627, 5.95, 7.017], [-1.819, 1.75, 7.017], [-5.456, 5.25, 7.017], [-4.647, 1.05, 7.017], [-8.284, 4.55, 7.017], [-7.476, 0.35, 7.017]]}}, {"contact_thickness": "6 planes", "contact_strains": [0.0293, -0.0347], "area_A2": 99.57, "weight": 0.5, "values": {"electron_barrier_eV": 0.674, "hole_barrier_eV": 1.256, "work_function_of_slab_underside_eV": 4.832, "vacuum_level_change_on_adding_sheet_eV": -0.862, "rigid_work_of_separation_J_per_m2": 1.306, "spacing_between_outer_planes_A": 2.371}, "largest_force_eV_per_A": 0.016, "structure_from_learned_potential": {"cell_A": [[-1.616, 8.4, 0.0], [-11.315, -2.8, 0.0], [0.0, 0.0, 30.24]], "symbols": ["W", "S", "Se", "W", "S", "Se", "W", "S", "Se", "W", "S", "Se", "W", "S", "Se", "W", "S", "Se", "W", "S", "Se", "W", "S", "Se", "W", "S", "Se", "W", "S", "Se", "W", "S", "Se", "Ru", "Ru", "Ru", "Ru", "Ru", "Ru", "Ru", "Ru", "Al", "Al", "Al", "Al", "Al", "Al", "Al", "Al", "Ru", "Ru", "Ru", "Ru", "Ru", "Ru", "Ru", "Ru", "Al", "Al", "Al", "Al", "Al", "Al", "Al", "Al", "Ru", "Ru", "Ru", "Ru", "Ru", "Ru", "Ru", "Ru", "Al", "Al", "Al", "Al", "Al", "Al", "Al", "Al", "Ru", "Ru", "Ru", "Ru", "Ru", "Ru", "Ru", "Ru", "Al", "Al", "Al", "Al", "Al", "Al", "Al", "Al", "Ru", "Ru", "Ru", "Ru", "Ru", "Ru", "Ru", "Ru", "Al", "Al", "Al", "Al", "Al", "Al", "Al", "Al", "Ru", "Ru", "Ru", "Ru", "Ru", "Ru", "Ru", "Ru", "Al", "Al", "Al", "Al", "Al", "Al", "Al", "Al"], "positions_A": [[-22.622, 5.169, 21.479], [-22.569, 7.094, 19.933], [-22.61, 7.004, 23.238], [-24.206, 7.937, 21.539], [-24.222, 9.795, 20.043], [-24.266, 9.823, 23.234], [-19.435, 5.188, 21.468], [-19.413, 7.137, 19.944], [-19.368, 7.025, 23.219], [-20.996, 7.97, 21.559], [-21.0, 9.822, 20.049], [-20.974, 9.858, 23.24], [-22.63, 10.761, 21.553], [-22.675, 12.567, 19.919], [-22.635, 12.656, 23.196], [-16.196, 5.136, 21.456], [-16.166, 7.042, 19.952], [-16.153, 7.0, 23.167], [-17.773, 7.972, 21.504], [-17.692, 9.801, 19.909], [-17.733, 9.839, 23.182], [-19.366, 10.768, 21.491], [-19.492, 12.621, 19.897], [-19.418, 12.641, 23.16], [-12.952, 5.139, 21.492], [-12.916, 6.972, 19.932], [-12.925, 7.014, 23.177], [-14.523, 7.946, 21.476], [-14.429, 9.819, 19.913], [-14.538, 9.796, 23.189], [-16.122, 10.757, 21.46], [-16.204, 12.626, 19.89], [-16.19, 12.611, 23.167], [-0.941, 4.188, 17.664], [0.065, 0.123, 17.694], [-3.77, 3.476, 17.67], [-2.687, -0.685, 17.716], [-6.522, 2.674, 17.663], [-5.52, -1.38, 17.654], [-9.38, 2.01, 17.663], [-8.401, -1.989, 17.66], [-11.098, 3.846, 17.506], [-10.318, -0.315, 17.462], [-2.616, 5.935, 17.435], [-1.824, 1.793, 17.438], [-5.462, 5.26, 17.442], [-4.642, 1.01, 17.435], [-8.292, 4.555, 17.51], [-7.468, 0.331, 17.461], [-1.212, 6.3, 15.442], [-0.404, 2.1, 15.442], [-4.041, 5.6, 15.442], [-3.233, 1.4, 15.442], [-6.87, 4.9, 15.442], [-6.062, 0.7, 15.442], [-9.699, 4.2, 15.442], [-8.891, 0.0, 15.442], [-9.901, -2.45, 15.492], [-10.709, 1.75, 15.492], [-1.414, -0.35, 15.492], [-2.223, 3.85, 15.492], [-4.243, -1.05, 15.492], [-5.052, 3.15, 15.492], [-7.072, -1.75, 15.492], [-7.88, 2.45, 15.492], [0.0, 0.0, 13.357], [-0.808, 4.2, 13.357], [-2.829, -0.7, 13.357], [-3.637, 3.5, 13.357], [-5.658, -1.4, 13.357], [-6.466, 2.8, 13.357], [-8.487, -2.1, 13.357], [-9.295, 2.1, 13.357], [-10.305, -0.35, 13.321], [-11.113, 3.85, 13.321], [-1.819, 1.75, 13.321], [-2.627, 5.95, 13.321], [-4.647, 1.05, 13.321], [-5.456, 5.25, 13.321], [-7.476, 0.35, 13.321], [-8.284, 4.55, 13.321], [-0.404, 2.1, 11.205], [-1.212, 6.3, 11.205], [-3.233, 1.4, 11.205], [-4.041, 5.6, 11.205], [-6.062, 0.7, 11.205], [-6.87, 4.9, 11.205], [-8.891, 0.0, 11.205], [-9.699, 4.2, 11.205], [-10.709, 1.75, 11.24], [-9.901, -2.45, 11.24], [-2.223, 3.85, 11.24], [-1.414, -0.35, 11.24], [-5.052, 3.15, 11.24], [-4.243, -1.05, 11.24], [-7.88, 2.45, 11.24], [-7.072, -1.75, 11.24], [-0.808, 4.2, 9.122], [0.0, 0.0, 9.122], [-3.637, 3.5, 9.122], [-2.829, -0.7, 9.122], [-6.466, 2.8, 9.122], [-5.658, -1.4, 9.122], [-9.295, 2.1, 9.122], [-8.487, -2.1, 9.122], [-11.113, 3.85, 9.087], [-10.305, -0.35, 9.087], [-2.627, 5.95, 9.087], [-1.819, 1.75, 9.087], [-5.456, 5.25, 9.087], [-4.647, 1.05, 9.087], [-8.284, 4.55, 9.087], [-7.476, 0.35, 9.087], [-1.212, 6.3, 7.0], [-0.404, 2.1, 7.0], [-4.041, 5.6, 7.0], [-3.233, 1.4, 7.0], [-6.87, 4.9, 7.0], [-6.062, 0.7, 7.0], [-9.699, 4.2, 7.0], [-8.891, 0.0, 7.0], [-9.901, -2.45, 7.016], [-10.709, 1.75, 7.016], [-1.414, -0.35, 7.016], [-2.223, 3.85, 7.016], [-4.243, -1.05, 7.016], [-5.052, 3.15, 7.016], [-7.072, -1.75, 7.016], [-7.88, 2.45, 7.016]]}, "structure_after_dft": {"cell_A": [[-1.616, 8.4, 0.0], [-11.315, -2.8, 0.0], [0.0, 0.0, 30.24]], "symbols": ["W", "S", "Se", "W", "S", "Se", "W", "S", "Se", "W", "S", "Se", "W", "S", "Se", "W", "S", "Se", "W", "S", "Se", "W", "S", "Se", "W", "S", "Se", "W", "S", "Se", "W", "S", "Se", "Ru", "Ru", "Ru", "Ru", "Ru", "Ru", "Ru", "Ru", "Al", "Al", "Al", "Al", "Al", "Al", "Al", "Al", "Ru", "Ru", "Ru", "Ru", "Ru", "Ru", "Ru", "Ru", "Al", "Al", "Al", "Al", "Al", "Al", "Al", "Al", "Ru", "Ru", "Ru", "Ru", "Ru", "Ru", "Ru", "Ru", "Al", "Al", "Al", "Al", "Al", "Al", "Al", "Al", "Ru", "Ru", "Ru", "Ru", "Ru", "Ru", "Ru", "Ru", "Al", "Al", "Al", "Al", "Al", "Al", "Al", "Al", "Ru", "Ru", "Ru", "Ru", "Ru", "Ru", "Ru", "Ru", "Al", "Al", "Al", "Al", "Al", "Al", "Al", "Al", "Ru", "Ru", "Ru", "Ru", "Ru", "Ru", "Ru", "Ru", "Al", "Al", "Al", "Al", "Al", "Al", "Al", "Al"], "positions_A": [[-22.628, 5.177, 21.441], [-22.557, 7.123, 19.92], [-22.605, 7.008, 23.218], [-24.193, 7.955, 21.533], [-24.202, 9.785, 20.031], [-24.258, 9.83, 23.231], [-19.452, 5.215, 21.43], [-19.417, 7.187, 19.913], [-19.361, 7.036, 23.204], [-20.988, 7.995, 21.554], [-21.008, 9.838, 20.038], [-20.964, 9.879, 23.23], [-22.627, 10.767, 21.542], [-22.698, 12.57, 19.888], [-22.642, 12.672, 23.162], [-16.202, 5.154, 21.428], [-16.177, 7.053, 19.949], [-16.138, 7.004, 23.161], [-17.764, 7.976, 21.5], [-17.667, 9.782, 19.86], [-17.728, 9.854, 23.152], [-19.364, 10.77, 21.462], [-19.516, 12.638, 19.873], [-19.435, 12.656, 23.119], [-12.942, 5.127, 21.475], [-12.923, 6.937, 19.898], [-12.918, 7.011, 23.146], [-14.521, 7.942, 21.455], [-14.401, 9.82, 19.895], [-14.544, 9.805, 23.158], [-16.122, 10.765, 21.426], [-16.221, 12.641, 19.859], [-16.197, 12.616, 23.138], [-0.945, 4.187, 17.657], [0.064, 0.175, 17.702], [-3.773, 3.483, 17.638], [-2.662, -0.705, 17.669], [-6.504, 2.657, 17.641], [-5.522, -1.394, 17.647], [-9.38, 2.033, 17.66], [-8.393, -2.014, 17.652], [-11.115, 3.866, 17.494], [-10.304, -0.292, 17.433], [-2.62, 5.914, 17.405], [-1.833, 1.801, 17.415], [-5.467, 5.251, 17.419], [-4.637, 0.99, 17.415], [-8.278, 4.511, 17.496], [-7.478, 0.325, 17.437], [-1.212, 6.3, 15.432], [-0.404, 2.1, 15.432], [-4.041, 5.6, 15.432], [-3.233, 1.4, 15.432], [-6.87, 4.9, 15.432], [-6.062, 0.7, 15.432], [-9.699, 4.2, 15.432], [-8.891, 0.0, 15.432], [-9.901, -2.45, 15.477], [-10.709, 1.75, 15.477], [-1.414, -0.35, 15.477], [-2.223, 3.85, 15.477], [-4.243, -1.05, 15.477], [-5.052, 3.15, 15.477], [-7.072, -1.75, 15.477], [-7.88, 2.45, 15.477], [0.0, 0.0, 13.35], [-0.808, 4.2, 13.35], [-2.829, -0.7, 13.35], [-3.637, 3.5, 13.35], [-5.658, -1.4, 13.35], [-6.466, 2.8, 13.35], [-8.487, -2.1, 13.35], [-9.295, 2.1, 13.35], [-10.305, -0.35, 13.336], [-11.113, 3.85, 13.336], [-1.819, 1.75, 13.336], [-2.627, 5.95, 13.336], [-4.647, 1.05, 13.336], [-5.456, 5.25, 13.336], [-7.476, 0.35, 13.336], [-8.284, 4.55, 13.336], [-0.404, 2.1, 11.229], [-1.212, 6.3, 11.229], [-3.233, 1.4, 11.229], [-4.041, 5.6, 11.229], [-6.062, 0.7, 11.229], [-6.87, 4.9, 11.229], [-8.891, 0.0, 11.229], [-9.699, 4.2, 11.229], [-10.709, 1.75, 11.235], [-9.901, -2.45, 11.235], [-2.223, 3.85, 11.235], [-1.414, -0.35, 11.235], [-5.052, 3.15, 11.235], [-4.243, -1.05, 11.235], [-7.88, 2.45, 11.235], [-7.072, -1.75, 11.235], [-0.808, 4.2, 9.132], [0.0, 0.0, 9.132], [-3.637, 3.5, 9.132], [-2.829, -0.7, 9.132], [-6.466, 2.8, 9.132], [-5.658, -1.4, 9.132], [-9.295, 2.1, 9.132], [-8.487, -2.1, 9.132], [-11.113, 3.85, 9.129], [-10.305, -0.35, 9.129], [-2.627, 5.95, 9.129], [-1.819, 1.75, 9.129], [-5.456, 5.25, 9.129], [-4.647, 1.05, 9.129], [-8.284, 4.55, 9.129], [-7.476, 0.35, 9.129], [-1.212, 6.3, 7.028], [-0.404, 2.1, 7.028], [-4.041, 5.6, 7.028], [-3.233, 1.4, 7.028], [-6.87, 4.9, 7.028], [-6.062, 0.7, 7.028], [-9.699, 4.2, 7.028], [-8.891, 0.0, 7.028], [-9.901, -2.45, 7.033], [-10.709, 1.75, 7.033], [-1.414, -0.35, 7.033], [-2.223, 3.85, 7.033], [-4.243, -1.05, 7.033], [-5.052, 3.15, 7.033], [-7.072, -1.75, 7.033], [-7.88, 2.45, 7.033]]}}], "notes_on_the_results": {"notes": ["the sheet is polar, so its ionisation energy and affinity are those of the side that faces the contact; on the free sheet's far side the vacuum level differs from that side's by −0.71 eV, in r²SCAN", "the sheet is chemically bound, by over 1 J/m², so mixed states may lie in its gap, and the barriers only say where the free sheet's edges would lie"]}, "run_times": ["starting structure from the learned potential PET-MAD, 2 runs (113 to 129 atoms): 53 to 56 s each on 16 vCPUs (AMD EPYC).", "r²SCAN+rVV10 relaxation in our DFT code, 2 runs (113 to 129 atoms): 144 to 231 s each on 60 vCPUs (AMD EPYC).", "r²SCAN+rVV10 single point in our DFT code, 2 runs (113 to 129 atoms): 194 to 209 s each on 60 vCPUs (AMD EPYC).", "r²SCAN+rVV10 single points on the whole and its two parts in our DFT code, 2 runs (113 to 129 atoms): 139 to 191 s each on 60 vCPUs (AMD EPYC)."]}